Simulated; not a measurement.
{"formula": "TlLaCdBr6", "space_group": "P-31c", "property": "relaxed structure and formation energy", "method": {"name": "r²SCAN+rVV10", "program": "our DFT code"}, "notes": ["A learned potential took the relaxation's first steps, and DFT finished it. No distortion of lower symmetry was looked for, except any that an order of spins or orbitals brings, so the crystal may be unstable against one.", "The values with spin–orbit coupling rest on a further run, with no atom moved. All the others leave it out. In our tests on six compounds, our DFT code and VASP differed by 0.01 eV per atom on average in the coupling's effect on the formation energy.", "The hull is built from a list of measured and predicted phases of these elements, in the same method. Most of those were relaxed by a learned potential and then loosely by DFT, which in a few left the potential's cell as it was.", "Without spin–orbit coupling, which lowers free atoms of Tl, Pb, Bi and Po, the cohesive energy is too high.", "Our list of phases has no other structure of this formula, so none was compared.", "Without spin–orbit coupling, the gap in r²SCAN+rVV10 of a halide of Tl or Pb is typically about 10% too narrow."], "structure": {"cell": {"a": 7.383, "c": 13.775}, "sites": [["Tl", "2b", 0, 0, 0], ["La", "2c", "1/3", "2/3", 0.25], ["Cd", "2d", "2/3", "1/3", 0.25], ["Br", "12i", 0.0172, 0.3774, 0.6302]], "relaxed_in": "r²SCAN+rVV10", "before_relaxation": {"source": "a calculated one from the Alexandria database", "space_group": "P-31c", "cell": {"a": 7.466, "c": 14.534}, "sites": [["Tl", "2b", 0, 0, 0], ["La", "2c", "1/3", "2/3", 0.25], ["Cd", "2d", "2/3", "1/3", 0.25], ["Br", "12i", 0.0139, 0.3734, 0.6361]]}}, "values": {"formation_energy_eV_per_atom": -1.514, "energy_above_hull_meV_per_atom": 83, "cohesive_energy_eV_per_atom": 3.38, "band_gap_eV": 3.25, "gap_is_direct": true, "least_direct_gap_eV": 3.25, "density_g_per_cm3": 4.78, "volume_Å3_per_atom": 36.13, "magnetic_order": "none", "formation_energy_with_spin_orbit_eV_per_atom": -1.491, "band_gap_with_spin_orbit_eV": 3.2, "least_direct_gap_with_spin_orbit_eV": 3.2, "dimensions_of_bonding": 3, "is_polar": false, "nearest_neighbours_Å": {"Cd–Br": 2.78, "La–Br": 2.95, "Tl–Br": 3.26}, "neighbours": {"Tl": "6 Br at 3.26 Å [TlBr₆ octahedron]", "La": "6 Br at 2.95 Å [LaBr₆ octahedron, angles 81 to 97°]", "Cd": "6 Br at 2.78 Å [CdBr₆ octahedron, angles 87 to 97°]", "Br": "1 Cd at 2.78 Å, 1 La at 2.95 Å and 1 Tl at 3.26 Å"}, "lowest_mixture_of_other_formulas": [{"formula": "TlCdBr3", "space_group": "Pnma", "share_of_atoms": 0.556, "formation_energy_eV_per_atom": -1.033, "structure_is_from": "the Materials Project"}, {"formula": "LaBr3", "space_group": "P6_3/m", "share_of_atoms": 0.444, "formation_energy_eV_per_atom": -2.301, "structure_is_from": "the Materials Project"}], "energy_above_that_mixture_meV_per_atom": 83}, "notes_on_the_results": {"notes": ["Through its 6 Br, Tl shares corners with 6 La and 6 Cd. Through its 6 Br, La shares edges with 3 Cd, and corners with 6 Tl. Through its 6 Br, Cd shares edges with 3 La, and corners with 6 Tl.", "The formation energy is relative to hcp Tl, double hcp La, hcp Cd and solid Br₂.", "No moments survive from a start with parallel spins.", "The band gap is direct, at Γ."], "on_the_method": {"known_error": "On compounds with a large volume per atom in our tests, it missed measured formation enthalpies by 0.06 eV per atom and volumes by 1.7% on average. Its competing phases and elements may have used any of our builds. Put on one zero, their energies agreed within 0.13 meV per atom in nine of ten, but about one magnetic run in fifty ended in another state."}}, "run_times": {"relaxation_and_ground_state": ["The learned potential PET-MAD, first guess at the structure, which DFT may not use (18 atoms): 9 s on 4 vCPUs (AMD EPYC).", "Our DFT code, r²SCAN+rVV10 single point, 2 runs (18 atoms): 19 s (12 k-points) and 26 s (18 k-points, spin-polarised) on 4 vCPUs (Intel Xeon).", "Our DFT code, r²SCAN+rVV10 relaxation, 2 runs (18 atoms): 14 s (75 k-points, 2 steps) and 20 s (18 k-points, 7 steps) on 16 vCPUs (Intel Xeon).", "Our DFT code, r²SCAN+rVV10 single point with band energies (18 atoms, 18 k-points, bands at 28 k-points): 15 s on 16 vCPUs (Intel Xeon).", "Our DFT code, r²SCAN+rVV10 single point with band energies (18 atoms, 18 k-points, bands at 3 k-points): 20 s on 4 vCPUs (Intel Xeon).", "Our DFT code, r²SCAN+rVV10+SOC single point with band energies (18 atoms, 12 k-points, bands at 8 k-points): 21 s on 16 vCPUs (Intel Xeon).", "Together these used 24 vCPU-minutes."]}}